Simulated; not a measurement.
{"formula": "Ca2YBiO6", "space_group": "R3", "property": "Pockels effect", "method": {"name": "r²SCAN perturbation theory for χ⁽²⁾, the Raman tensors, the Born charges and the vibrations at Γ, in a clamped cell at 0 K and at low optical frequency", "program": "The DFT code, with our own scripts for combining those by Veithen, Gonze and Ghosez's formula", "known_error": "In our tests on ten bulk crystals with gaps over 1.5 eV in r²SCAN, a main entry was typically 16% from the measured one and 0.6 to 1.3 times it, but three or four times off against films of AlN and GaN, and other entries were rougher."}, "notes": ["r is in Voigt's notation, with x along a and z along c. Symmetry gives the entries that aren't listed, and all change sign in the inverted crystal.", "Each largest value is over all polarisations of the light and directions of the field. The field's sense, which isn't given, is the one that makes r positive, and its parts' signs follow that.", "A field E changes the refractive index n by −n³rE/2.", "Where a cation has a lone pair, as Pb, Bi and Sn can, r²SCAN can greatly overstate the polar distortion, as it did in PbTiO₃ and Sn₂P₂S₆.", "The tests that give the known error had no compound of Bi.", "The values leave out spin–orbit coupling.", "The remaining notes are on the crystal's structure and ground state.", "The gap in r²SCAN is typically 20 to 30% too narrow, by our tests."], "structure": {"cell": {"a": 5.77, "c": 14.835}, "sites": [["Ca", "3a", 0, 0, 0], ["Ca", "3a", 0, 0, 0.4981], ["Y", "3a", 0, 0, 0.2212], ["Bi", "3a", 0, 0, 0.7152], ["O", "9b", 0.0594, 0.3415, 0.7849], ["O", "9b", 0.0678, 0.7001, 0.2893]], "relaxed_in": "r²SCAN", "starting_structure": "a calculated one from the Alexandria database"}, "values": {"largest_r_pm_per_V": 3.45, "largest_n3r_pm_per_V": 29.5, "largest_n3r_over_the_permittivity_along_the_field_pm_per_V": 2.19, "of_the_largest_r": {"light_polarised": "at θ = 79° from z and φ = −29° from x", "field": "at θ = 54° from z and φ = −18° from x", "electrons_part_pm_per_V": 1.96, "ions_part_pm_per_V": 1.49, "clamped_permittivity_along_the_field": 13.6, "vibrations_that_give_most": [{"frequency_cm-1": 229, "part_pm_per_V": 1.07, "kinetic_energy": "46% on O, 32% on Y and 21% on Ca"}, {"frequency_cm-1": 337, "part_pm_per_V": 0.71, "kinetic_energy": "80% on O and 14% on Ca"}, {"frequency_cm-1": 271, "part_pm_per_V": 0.56, "kinetic_energy": "40% on O, 26% on Ca, 24% on Bi and 11% on Y"}]}, "of_the_largest_n3r_over_the_permittivity": {"light_polarised": "at θ = 78° from z and φ = −30° from x", "field": "at θ = 62° from z and φ = −17° from x", "refractive_index": 2.044, "r_pm_per_V": 3.42, "electrons_part_pm_per_V": 2.03, "ions_part_pm_per_V": 1.39, "clamped_permittivity_along_the_field": 13.3, "vibrations_that_give_most": [{"frequency_cm-1": 229, "part_pm_per_V": 0.84, "kinetic_energy": "46% on O, 32% on Y and 21% on Ca"}, {"frequency_cm-1": 337, "part_pm_per_V": 0.76, "kinetic_energy": "80% on O and 14% on Ca"}]}, "r_pm_per_V": {"r33": 2.75, "r22": -2.35, "r13": -2.21, "r51": -1.18, "r11": -0.57, "r41": 0.23}, "electrons_parts_pm_per_V": {"r33": 1.42, "r22": -1.62, "r13": -0.75, "r51": -0.78, "r11": -0.6, "r41": 0.0}, "ions_parts_pm_per_V": {"r33": 1.34, "r22": -0.74, "r13": -1.46, "r51": -0.4, "r11": 0.02, "r41": 0.23}, "refractive_indices_for_light_polarised": {"across c": 2.045, "along c": 2.016}}, "ground_state": {"method": "r²SCAN", "program": "dft", "energy_above_hull_meV_per_atom": 0, "magnetic_order": "none"}, "notes_on_the_results": {"notes": ["The electrons' response keeps r²SCAN's own gap, which is about 2.8 eV on its k-mesh, though a mesh can miss the band edges. The cell is clamped, as above its acoustic resonances, so the part that a piezoelectric strain adds is left out.", "The product n³r is largest for about the same light and field as r."]}, "run_times": {"this_property": ["r²SCAN DFPT Raman tensors and χ⁽²⁾ with their ground state (10 atoms, 4×4×4 k-mesh, 5×5×5 k-mesh for the density and further k-points of its own for the field's response): 43 s on 16 vCPUs (AMD EPYC).", "r²SCAN DFPT Γ-point phonons, permittivity and Born charges with their ground state (10 atoms, 5×5×5 k-mesh, further k-points of its own for the field's response): 24 s on 16 vCPUs (AMD EPYC).", "Together these used 18 vCPU-minutes."]}}